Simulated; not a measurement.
{"formula": "KBa2P5O15", "space_group": "Pc", "property": "band gap", "method": {"name": "HSE06, without phonons or spin–orbit coupling, but for the values that name the coupling", "program": "dft"}, "notes": ["Coordinates of k are in the reciprocal axes of the conventional cell."], "structure": {"cell": {"a": 8.651, "b": 7.33, "c": 13.798, "beta": 128.36}, "sites": [["K", "2a", 0, 0.1435, 0.0025], ["Ba", "2a", 0.1784, 0.336, 0.3782], ["Ba", "2a", 0.5906, 0.3711, 0.2899], ["P", "2a", 0.091, 0.3999, 0.6072], ["P", "2a", 0.3821, 0.1611, 0.9825], ["P", "2a", 0.4149, 0.8465, 0.2823], ["P", "2a", 0.7582, 0.3464, 0.6189], ["P", "2a", 0.8024, 0.0477, 0.1854], ["O", "2a", 0.1966, 0.4483, 0.1984], ["O", "2a", 0.2381, 0.2337, 0.6443], ["O", "2a", 0.2753, 0.0048, 0.4737], ["O", "2a", 0.3237, 0.2132, 0.8508], ["O", "2a", 0.3558, 0.3296, 0.0324], ["O", "2a", 0.4159, 0.0475, 0.2714], ["O", "2a", 0.5743, 0.3544, 0.4882], ["O", "2a", 0.5945, 0.2641, 0.8328], ["O", "2a", 0.6101, 0.1166, 0.0546], ["O", "2a", 0.7609, 0.166, 0.6845], ["O", "2a", 0.8145, 0.1231, 0.2905], ["O", "2a", 0.8112, 0.5, 0.7049], ["O", "2a", 0.9367, 0.3012, 0.6159], ["O", "2a", 0.9699, 0.0834, 0.1843], ["O", "2a", 0.9908, 0.4439, 0.4748]], "relaxed_in": "r²SCAN", "starting_structure": "a measured one from the Crystallography Open Database"}, "values": {"band_gap_eV": 7.14, "gap_type": "indirect", "valence_top_at": "zone-boundary point k = (0.5, 0.5, 0)", "conduction_bottom_at": "Γ", "least_direct_gap_eV": 7.19, "least_direct_gap_at": "Γ", "band_gap_with_spin_orbit_eV": 7.14}, "ground_state": {"method": "r²SCAN", "program": "dft", "energy_above_hull_meV_per_atom": 6, "band_gap_eV": 5.99, "magnetic_order": "none"}, "notes_on_the_results": {"notes": ["Spin–orbit coupling doesn't change the gap in r²SCAN on this structure, and so is taken not to change HSE06's."], "on_the_method": {"known_error": "In our tests on 19 crystals other than halides to which it gave over 6 eV, HSE06 missed the measured gap, mostly an edge of absorption, by 0.65 eV on average, and was usually too narrow."}}, "run_times": {"this_property": ["HSE06 single point with band energies (46 atoms, 8 k-points, bands at 4 k-points): 45 s on 16 vCPUs (AMD EPYC).", "r²SCAN+SOC single point with band energies (46 atoms, 18 k-points, with a search for the band edges over many further k-points): 6.9 min on 16 vCPUs (AMD EPYC).", "Together these used 2.0 vCPU-hours.", "Of these, the runs added for a study of the band edges with spin–orbit coupling (methods run: r²SCAN+SOC) used 1.8 vCPU-hours.", "A calculation may also rest on runs that weren't added for it."]}}